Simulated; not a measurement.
{"fragment": "Al(iPr-amd)(C2H5)2", "formula": "AlC12H27N2", "abbreviations": {"iPr-amd": "N,N'-diisopropylacetamidinate, C8H17N2"}, "face": "Ni₂Al₃(10-11)", "about": "Part of a network of reactions for the thermal atomic layer deposition of Ni2Al3 on itself. The slab was cut from the crystal at rev-vdW-DF2's lattice (a = 4.023, c = 4.895 Å), and is 8.5 Å thick, with its lowest 56% of atoms held and Al outermost. In rev-vdW-DF2 it had the lowest surface energy of 27 endings of 9 low-index faces that aren't polar, each in its smallest cell, at chemical potentials midway between those of the film's equilibria with its two neighbouring solids. In rev-vdW-DF2's tests of this slab with Cl, CO and an adatom, a finer k-mesh than the energies' moved an energy of adsorption by up to 0.01 eV (0.9%), a wider cell (where the site was the same) by 0.01 eV (0.9%), and more held layers by 0.04 eV (2.9%), where the percentages are of those energies' mean size.", "method": "Plane-wave PAW DFT. rev-vdW-DF2 made the structures and vibrations, from starts that learned potentials proposed, and r²SCAN+rVV10, optB88-vdW and RPBE are single points on those structures. optB88-vdW is close kin to rev-vdW-DF2, so their agreement shows little, and RPBE has no dispersion, so it binds large fragments too weakly. A star marks what is adsorbed. Each fragment is alone in its cell on a clean face, where a film that grows is crowded and rough. Energies are electronic, with no zero-point energy unless they say so. The slab is Al96Ni48, with its lowest 80 atoms held, in a cell of 1.93 nm² by 30 Å, with a dipole correction. Its k-mesh is 2×2 shifted for structures and 3×3 for energies, which are extrapolated from a Gaussian smearing of 0.2 eV. Each energy had a search for lower electronic states. rev-vdW-DF2's also tested for a magnet, and the other methods have spin only where it found one. Free molecules and solids were relaxed in rev-vdW-DF2 too, in cells and meshes of their own, and each method has one cutoff for them and the slab. Atoms count as bonded within 1.22 times the sum of their covalent radii plus 0.1 Å, and hollows of different stacking aren't told apart. Wavenumbers are with the slab held still, so by the reduced mass the stretch of a bond to one of its atoms is too low, by up to about half where that atom is much the lighter.", "search": "The learned potential PET-MAD relaxed 112 starts, which were made by docking it at random sites. It then tried 96 changes to the lowest. Another learned potential relaxed 144 more starts. DFT relaxed 4 of the proposed structures.", "known_errors": ["Against 9 binding energies of H, O and small molecules on Ru, Rh and Ir, derived from measurements, the mean absolute error was 0.33 eV (29% of the mean size) in rev-vdW-DF2, 0.49 (43%) in r²SCAN+rVV10, 0.33 (29%) in optB88-vdW and 0.29 (25%) in RPBE. In rev-vdW-DF2, all of them were too strong. RPBE's error is mostly that of NH₃ and two alkanes, which it binds too weakly or not at all. In rev-vdW-DF2, 7 differences between them of over 0.2 eV (0.61 on average) were 25% off, and 100% had the right sign. So rev-vdW-DF2 missed our pass mark (0.2 eV and 25%, with differences under 50% off and 85% right in sign). Trends between faces are barely tested. No measured case had a halogen, a precursor or a large ligand, or was on Mo or a compound.", "In all 26 whole reactions that were checked against tabulated enthalpies (of metal halides, carbonyls and RuO₄), all four methods put the way from the gaseous precursor to the film too far uphill, by a mean 1.6 to 1.9 eV a molecule (47% to 57% of the mean size). Their spread doesn't show this error, and how it's shared among the steps is unknown.", "A random 75 early fragments were searched again, about three times as hard and from another seed. In rev-vdW-DF2 that found a state over 0.1 eV lower (3% of a mean formation energy) in 6 of them, by at most 0.8 eV. The larger ones among them had had about 50 to 65 starts on PET-MAD, where later ones have 112."], "first_starts_that_became_something_else_on_PET-MAD": {"Al(iPr-amd)(C2H5)* + C2H5*": 20, "Al(CH3CH(CH3)NC(CH2CH3)(CH3)NCH(CH3)CH3)(C2H5)*": 1}, "adsorption_energy_eV": {"reaction": "Al(iPr-amd)(C2H5)2(g) → Al(iPr-amd)(C2H5)2*", "rev-vdW-DF2": -1.77, "r²SCAN+rVV10": -1.91, "optB88-vdW": -1.93, "RPBE": 0.73, "range": "2.66 eV, 168% of their mean size (0.16 eV without RPBE)", "signs": "differ, but only by RPBE's"}, "formation_energy_eV": {"reaction": "Al(solid) + 12 CH4(g) + 2 NH3(g) → Al(iPr-amd)(C2H5)2* + 13.5 H2(g)", "rev-vdW-DF2": 6.45, "r²SCAN+rVV10": 7.49, "optB88-vdW": 5.93, "RPBE": 11.3, "range": "5.37 eV, 69% of their mean size (1.56 eV without RPBE)", "signs": "agree"}, "desorption": {"about": "Whole, by detailed balance with an ideal gas, assuming that every collision sticks with no barrier, on 15 sites a nm². It may react sooner. The adsorbate's atoms vibrate harmonically on a rigid slab, with imaginary modes and those under 50 cm⁻¹ raised to that, which understates the entropy of what is loosely bound.", "°C": [200, 300, 400], "rev-vdW-DF2_zero_point_change_on_adsorbing_eV": -0.0, "free_energy_of_adsorption_at_10_Pa_eV": {"rev-vdW-DF2": [0.04, 0.42, 0.8], "r²SCAN+rVV10": [-0.1, 0.28, 0.66], "optB88-vdW": [-0.12, 0.26, 0.64]}, "log10_rate_constant_per_s": {"rev-vdW-DF2": [4.2, 7.4, 9.7], "r²SCAN+rVV10": [2.6, 6.2, 8.6], "optB88-vdW": [2.4, 6.0, 8.4], "range": [1.8, 1.4, 1.3]}, "unbound_at_this_structure_or_too_weakly_bound_for_a_rate_in": ["RPBE"]}, "in_rev-vdW-DF2": {"bonded": "C to 1 Al; N to 1 Al (×2)", "bonds_to_the_slab_Å": {"C20–Al(s)": [2.07], "N21–Al(s)": [2.05], "N32–Al(s)": [2.04]}, "own_bonds_Å": {"Al1–C2": 2.01, "C2–C5": 1.53, "Al1–C9": 2.02, "C9–C12": 1.54, "Al1–C20": 2.49, "C16–C20": 1.52, "Al1–N21": 2.0, "C20–N21": 1.58, "N21–C22": 1.51, "C22–C24": 1.53, "C22–C28": 1.53, "Al1–N32": 1.99, "C20–N32": 1.58, "N32–C33": 1.51, "C33–C35": 1.53, "C33–C39": 1.53}, "bader_charge_e": -1.78, "bader_charges_e": {"Al1": 2.3, "C2": -0.66, "C5": 0.02, "C9": -0.61, "C12": 0.04, "C16": 0.02, "C20": -0.14, "N21": -1.43, "C22": 0.31, "C24": -0.0, "C28": 0.01, "N32": -1.43, "C33": 0.31, "C35": -0.0, "C39": 0.01}, "work_function_eV": {"clean": 3.88, "with_it": 3.5}, "largest_move_of_a_slab_atom_Å": 0.38, "wavenumbers_cm-1": "49 59 70 75 93 99 121 136 145 154 159 164 170 183 192 201 214 225 231 238 244 254 257 268 278 284 298 316 328 345 371 398 428 441 452 508 522 530 583 589 590 622 672 682 743 810 835 874 903 904 905 911 915 920 927 930 951 982 987 1012 1029 1063 1077 1085 1113 1129 1150 1153 1161 1189 1191 1236 1294 1298 1324 1325 1328 1331 1341 1358 1361 1364 1364 1373 1402 1410 1414 1418 1419 1425 1429 1437 1439 1439 1440 1449 1452 1453 1466 2810 2860 2862 2863 2892 2903 2918 2919 2926 2926 2930 2936 2959 2960 2970 2972 2973 2980 2989 2990 2996 3003 3013 3014 3014 3023 3027", "poses_and_their_eV_above_it_on_the_structures_mesh": [["C to 1 Al; N to 1 Al (×2)", 0.0], ["C to 1 Al; N to 1 Al (×2)", 0.24], ["Al to 1 Al; N to 1 Al (×2)", 0.63]], "structure_Å": "Al1 0.00 0.00 3.12; C2 -1.60 1.22 2.96; H3 -1.59 1.87 2.07; H4 -1.38 1.91 3.81; C5 -3.01 0.65 3.15; H6 -3.26 -0.10 2.37; H7 -3.12 0.12 4.11; H8 -3.79 1.43 3.11; C9 0.32 -0.14 5.11; H10 1.07 -0.90 5.39; H11 0.79 0.82 5.38; C12 -0.90 -0.30 6.04; H13 -1.40 -1.27 5.91; H14 -0.63 -0.22 7.10; H15 -1.66 0.48 5.85; C16 2.81 -1.84 3.14; H17 3.84 -1.48 2.99; H18 2.87 -2.93 3.00; H19 2.53 -1.64 4.18; C20 1.89 -1.24 2.08; N21 1.75 0.33 2.21; C22 2.62 1.05 3.22; H23 2.60 0.46 4.15; C24 4.09 1.24 2.85; H25 4.19 2.01 2.07; H26 4.65 1.61 3.72; H27 4.58 0.32 2.51; C28 2.02 2.43 3.51; H29 0.96 2.39 3.79; H30 2.11 3.08 2.63; H31 2.56 2.91 4.34; N32 0.40 -1.72 2.21; C33 0.08 -2.80 3.22; H34 0.60 -2.55 4.15; C35 0.47 -4.23 2.85; H36 -0.21 -4.63 2.07; H37 1.51 -4.33 2.50; H38 0.35 -4.89 3.72; C39 -1.42 -2.77 3.50; H40 -1.78 -1.78 3.79; H41 -2.00 -3.09 2.61; H42 -1.67 -3.47 4.32; Al(s) 2.56 -1.68 0.17; Al(s) 1.83 1.07 0.31; Al(s) -0.26 -2.05 0.30"}, "doubts": ["Some of these results are doubtful; see the notes after them."], "notes_on_the_results": {"doubts": ["In DFT 1 of its 4 starts didn't stay whole, and the lowest of those became Al(iPr-amd)(C2H5)* + C2H5*, so this minimum may be a high and short-lived one, whose energy is no guide to how strongly the face binds it."]}, "run_times": ["a search for a fragment's poses with the learned potential PET-MAD (186 atoms): 2,754 s on 16 vCPUs (Intel Xeon).", "relaxations with a learned potential, and not DFT (186 atoms): 52 s on one shared H100.", "rev-vdW-DF2 relaxation of a slab, 5 runs (144 to 186 atoms): 128 to 2,133 s each on 16 vCPUs (AMD EPYC, Intel Xeon).", "a run of the DFT code that needed more memory, 2 runs (144 to 186 atoms): 191 to 572 s each on 16 vCPUs (Intel Xeon).", "rev-vdW-DF2 single point on a slab, with a search for lower electronic states, 2 runs (144 to 186 atoms): 326 to 515 s each on 32 vCPUs (AMD EPYC).", "r²SCAN+rVV10 single point on a slab, with a search for lower electronic states, 2 runs (144 to 186 atoms): 364 to 634 s each on 16 vCPUs (Intel Xeon).", "optB88-vdW single point on a slab, with a search for lower electronic states, 2 runs (144 to 186 atoms): 237 to 301 s each on 16 vCPUs (Intel Xeon).", "RPBE single point on a slab, with a search for lower electronic states, 2 runs (144 to 186 atoms): 140 to 268 s each on 16 vCPUs (Intel Xeon).", "rev-vdW-DF2 single point on a slab, with a search for lower electronic states (144 atoms): 91 s on 16 vCPUs (Intel Xeon).", "rev-vdW-DF2 force constants of an adsorbate by finite differences in the DFT code, 7 runs (186 atoms): 1,534 to 3,421 s each on 16 vCPUs (AMD EPYC, Intel Xeon)."]}